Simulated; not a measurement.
{"property": "energy of a planar fault in a random alloy", "host": "Ir", "host_structure": "fcc", "alloy": "Ir(1−x)Rh(x) at x = 0.75", "fault": "intrinsic stacking fault on (1 1 1)", "series": ["The intrinsic stacking fault on (1 1 1) in fcc Ir(1−x)Rh(x)"], "definition": "The energy is the excess over the same cell before it slips, for each unit of area. It's the mean over six planes, each slipped in turn, with no atoms changing places, and so with no segregation. The alloy is taken as random, in the host's structure, and needn't be stable so.", "method": "r²SCAN, with plane waves and PAW, in a leaning periodic cell of 72 atoms with no vacuum, and one fault in its 13 Å. The cell is a special quasirandom one of our own making, with as many guests in each plane, annealed so that their pairs, and the changes in those on slipping, are near a random alloy's. Its volume and atoms were relaxed. After each slip the atoms and the cell's height relaxed again. The plane waves faded out smoothly about a cutoff of 570 eV, with Gaussian smearing of 0.2 eV, and energies are taken to zero width. It was relaxed on 3×3×2 k-points, and its energy is on 6×6×4. The DFT code's search for lower electronic states ran on each final structure, on the coarser mesh, and included magnetic ones. PBEsol and RPBE repeated every slip as single points on r²SCAN's structures, at 360 and 360 eV. The structures were scaled by 0.996 for PBEsol and 1.011 for RPBE, which brings the pure host to that functional's own volume. There is no spin–orbit coupling, and no vibration or temperature. r²SCAN took 3 such cells, from different seeds, and the energy is their mean. The other methods took the first alone, and add r²SCAN's change from that to the mean. The details below are the first's.", "known_errors": "The changes from the pure host missed their check against six measured alloys, of Cu, Ag, Ni and Ge. All fell, as measured, but five fell too far, and the median error was 91% (19 mJ/m²). In Cu that can take the energy below zero, where the measured ones stay positive. The one semiconductor was GeSi, whose measured change is within its own error. Real alloys needn't be random. Denser k-meshes moved three metallic alloys' energies by about 2 mJ/m² or less, which is up to a third of a small one. Six pure metals in this short cell were within 3 mJ/m² of their own records, which is 16% for Ag. Dilute cells from different seeds can be alike, and then understate the error. ", "fault_energy_mJ_per_m2": {"r2SCAN": 282, "PBEsol": 254, "RPBE": 231}, "agreement": "The methods agree on the sign. They span 51, or 20% of their mean size.", "by_cell_r2SCAN_mJ_per_m2": [282, 282, 281], "by_slip_mJ_per_m2": {"r2SCAN": [276, 280, 288, 285, 285, 276], "PBEsol": [250, 253, 260, 258, 257, 249], "RPBE": [227, 229, 236, 234, 234, 226]}, "standard_deviation_of_single_slips_r2SCAN_mJ_per_m2": 5.0, "at_the_fault_r2SCAN": {"on_the_coarser_mesh_mJ_per_m2": 196, "expansion_along_the_normal_ang": -0.01, "bonds_across_a_plane": {"Ir–Ir": {"count": 2.3, "mean_ang": 2.701}, "Ir–Rh": {"count": 13.3, "mean_ang": 2.705}, "Rh–Rh": {"count": 20.3, "mean_ang": 2.712}}}, "before_the_slip_r2SCAN": {"a_ang": 3.813, "a_over_the_host's": 0.9916, "bonds_in_the_cell": {"Ir–Ir": {"count": 26.0, "mean_ang": 2.693}, "Ir–Rh": {"count": 164.0, "mean_ang": 2.694}, "Rh–Rh": {"count": 242.0, "mean_ang": 2.698}}, "mean_bader_charges_e": {"Ir": -0.11, "Rh": 0.04}, "cell_ang": [[8.089, -4.67, 0.0], [0.0, 9.34, 0.0], [0.0, 0.0, 13.209]], "atoms_ang": ["Ir 1.359 0.782 1.100", "Ir 2.692 3.118 1.105", "Rh 4.039 0.777 1.098", "Rh 5.390 3.117 1.102", "Rh 6.734 0.772 1.096", "Rh -0.003 7.782 1.101", "Ir 1.355 5.437 1.098", "Rh 2.689 -1.555 1.099", "Rh 4.047 5.449 1.100", "Rh 5.395 -1.560 1.101", "Rh 6.741 -3.888 1.105", "Rh 0.008 3.110 1.103", "Rh 2.686 1.560 3.292", "Rh 4.043 3.887 3.302", "Rh 5.396 1.560 3.306", "Ir 6.734 3.892 3.305", "Rh 0.011 6.232 3.297", "Ir 1.345 -0.771 3.307", "Rh 2.692 6.232 3.302", "Rh 4.052 -0.774 3.310", "Rh 5.394 -3.124 3.295", "Rh 6.741 -0.779 3.311", "Rh -0.001 1.548 3.299", "Ir 1.348 3.894 3.304", "Rh -0.002 -0.010 5.499", "Rh 1.350 2.347 5.508", "Rh 2.693 -0.003 5.500", "Rh 4.049 2.325 5.508", "Ir 5.391 -0.001 5.501", "Rh 6.739 2.324 5.500", "Ir 0.004 4.674 5.503", "Ir 1.352 7.005 5.504", "Rh 2.697 4.674 5.495", "Rh 4.044 -2.328 5.510", "Rh 5.400 4.662 5.503", "Rh 6.732 -2.328 5.512", "Rh 1.350 0.785 7.705", "Rh 2.696 3.115 7.709", "Rh 4.047 0.774 7.701", "Rh 5.392 3.125 7.708", "Rh 6.732 0.768 7.705", "Rh -0.002 7.787 7.707", "Rh 1.344 5.443 7.705", "Rh 2.698 -1.557 7.699", "Rh 4.055 5.455 7.704", "Ir 5.394 -1.560 7.701", "Ir 6.740 -3.885 7.711", "Ir 0.004 3.106 7.706", "Rh 2.698 1.555 9.916", "Rh 4.037 3.890 9.904", "Rh 5.401 1.570 9.909", "Ir 6.733 3.894 9.901", "Ir 0.004 6.235 9.919", "Rh 1.354 -0.781 9.910", "Rh 2.686 6.220 9.909", "Rh 4.052 -0.777 9.902", "Rh 5.390 -3.118 9.907", "Rh 6.741 -0.777 9.898", "Rh -0.004 1.556 9.901", "Ir 1.343 3.887 9.898", "Rh 0.002 -0.002 12.114", "Rh 1.355 2.333 12.104", "Ir 2.691 -0.008 12.111", "Rh 4.049 2.328 12.111", "Rh 5.383 0.003 12.113", "Ir 6.739 2.336 12.100", "Rh 0.000 4.678 12.105", "Ir 1.350 7.003 12.106", "Rh 2.695 4.667 12.115", "Rh 4.043 -2.328 12.106", "Rh 5.401 4.668 12.104", "Rh 6.729 -2.329 12.108"]}, "run_times": ["r²SCAN relaxation of the perfect crystal, in the DFT code (1 atoms): 14 s on 8 vCPUs (AMD EPYC).", "r²SCAN relaxation and single point of the perfect alloy, in the DFT code, 3 runs (72 atoms): 1,199 to 1,493 s each on 16 vCPUs (AMD EPYC).", "r²SCAN relaxation and single point of the alloy, slipped on one plane, in the DFT code, 18 runs (72 atoms): 801 to 1,243 s each on 16 vCPUs (AMD EPYC).", "PBEsol search for the perfect crystal's volume, in the DFT code (1 atoms): 5 s on 8 vCPUs (AMD EPYC).", "PBEsol single points on r²SCAN's structures, in the DFT code, 7 runs (72 atoms): 196 to 289 s each on 16 vCPUs (AMD EPYC).", "RPBE search for the perfect crystal's volume, in the DFT code (1 atoms): 4 s on 8 vCPUs (AMD EPYC).", "RPBE single points on r²SCAN's structures, in the DFT code, 7 runs (72 atoms): 235 to 311 s each on 16 vCPUs (AMD EPYC)."]}